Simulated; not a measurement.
{"formula": "Rb3Bi3ZrS8", "space_group": "R-3m", "property": "refractive index and optical absorption", "method": {"name": "r²SCAN with spin–orbit coupling, by independent particles, with the shift that would give HSE06's gap without the coupling, and without excitons, local fields or phonons", "program": "dft", "known_error": "In our tests it missed 15 measured gaps of compounds of Tl, Pb or Bi by 0.4 eV on average, mostly too low, and eight refractive indices were 4% too high."}, "notes": ["Each transition is smeared by 0.1 eV, which limits how well an onset is placed.", "The remaining notes are on the crystal's structure and ground state.", "Without spin–orbit coupling, the gap in r²SCAN+rVV10 of a compound of Pb, Bi or Po can be far wider than the real one, as it is in PbTe and Bi₂Te₃.", "With spin–orbit coupling a gap in r²SCAN+rVV10 is usually too narrow, so it needn't be nearer the real one than the gap without."], "structure": {"cell": {"a": 8.047, "c": 23.349}, "sites": [["Rb", "9d", 0.5, 0, 0.5], ["Bi", "9e", 0.5, 0, 0], ["Zr", "3a", 0, 0, 0], ["S", "6c", 0, 0, 0.2653], ["S", "18h", 0.1547, 0.8453, 0.0628]], "relaxed_in": "r²SCAN+rVV10", "starting_structure": "a calculated one from the Alexandria database"}, "values": {"refractive_index_at_long_wavelengths": 2.72, "electronic_permittivity": 7.41, "refractive_index_at_589_nm": 3.28, "refractive_index_at_589_nm_by_polarisation": {"across c": 3.54, "along c": 2.67}, "birefringence_at_long_wavelengths": 0.425, "birefringence_at_589_nm": 0.874, "abbe_number": null, "onset_of_direct_absorption_at_1_per_μm_eV": 2.31, "onset_above_band_gap_eV": 0.44, "onset_of_direct_absorption_at_10_per_μm_eV": 2.41, "direct_absorption_at_589_nm_per_μm": 0, "efficiency_of_an_ideal_solar_cell_0.5_μm_thick_by_direct_absorption_percent": 12.5}, "ground_state": {"method": "r²SCAN+rVV10", "program": "dft", "energy_above_hull_meV_per_atom": 4, "magnetic_order": "none"}, "notes_on_the_results": {"notes": ["Every transition is moved up by 0.45 eV, which without the coupling would make the least direct gap 2.77 eV, as in HSE06. The coupling narrows r²SCAN's least direct gap by 0.46 eV, to 1.86 eV, which the shift makes 2.31 eV. It narrows r²SCAN's band gap by 0.58 eV, and the same change turns the 2.45 eV in HSE06 into 1.87 eV.", "The polarisations' onsets lie close together: their spread, from where one reaches 1 per μm to where all do, is 0.05 eV.", "Up to 9 eV, the mean ε₂, smoothed by 0.1 eV, has peaks of 8.0 at 2.6 eV, 10 at 4.0 eV and 8.8 at 6.2 eV.", "The mean index rises by 0.7457 from 656 to 486 nm, for an Abbe number of 3.1, which doesn't count, since the crystal absorbs at or near those wavelengths.", "Sunlight (AM1.5G) offers 17.6 mA/cm² above the band gap of 1.87 eV, of which a film 500 nm thick on a mirror, with no reflection at its front, absorbs 8.7 by direct transitions. With only the radiative loss of a perfect absorber with that gap, a film's efficiency would be 12.5%. With so indirect a gap a real film also absorbs with a phonon's help, as silicon does, and could be far more efficient.", "Without the coupling, by the same functional and shift, absorption would reach 1 per μm at 2.77 eV, which is 0.32 eV above its band gap of 2.45 eV; the spread between polarisations would be 0.41 eV; the index at 589 nm would be 2.94; a film's efficiency would be 6.6%."]}, "run_times": {"this_property": ["r²SCAN single point, 2 runs (15 atoms): 11 s (25 k-points) and 21 s (108 k-points) on 4 vCPUs (Intel Xeon).", "r²SCAN single point with band energies (15 atoms, 25 k-points, bands at 37 k-points): 7 s on 16 vCPUs (AMD EPYC).", "r²SCAN single point with band energies (15 atoms, 25 k-points, bands at 27 k-points): 29 s on 4 vCPUs (Intel Xeon).", "HSE06 single point with band energies (15 atoms, 25 k-points, bands at 4 k-points): 32 s on 16 vCPUs (Intel Xeon).", "r²SCAN+SOC single point with band energies (15 atoms, 25 k-points, with a search for the band edges over many further k-points): 17 s on 16 vCPUs (Intel Xeon).", "r²SCAN+SOC single point with independent-particle optics (15 atoms, 4×4×4 k-mesh, 12×12×12 k-mesh for the optics, 296 bands): 6.3 min on 16 vCPUs (AMD EPYC).", "r²SCAN single point with independent-particle optics (15 atoms, 4×4×4 k-mesh, 12×12×12 k-mesh for the optics, 148 bands): 1.7 min on 16 vCPUs (Intel Xeon).", "r²SCAN single point with independent-particle optics (15 atoms, 50 k-points, 148 bands, k·p interpolation between the k-points): 1.7 min on 4 vCPUs (Intel Xeon).", "Together these used 2.6 vCPU-hours."]}}